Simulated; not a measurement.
{"material": "Bi(0001) on LaOCl(001) (matlockite structure)", "family": "metal films on oxides and halides", "design": {"metal": "Bi(0001)", "substrate": "LaOCl(001)"}, "interface": "Bi(0001) on LaOCl(001) (matlockite structure)", "metal_structure": "α-arsenic", "model": "A clean film on a clean face, at 0 K. It is strained to a common cell with at least six of its atoms to a layer, and never to a smaller one or a multiple of that, even where the two lattices match, so it usually meets the face at many different sites. The work of adhesion is the work to part them, or twice the metal's surface energy if that is less. The contact angle follows from it by the Young–Dupré equation.", "method": "r²SCAN+rVV10 with PAW at 450 eV, in the DFT code. The learned potential PET-MAD searched for the face's reconstruction and the film's placing, and DFT relaxed the lowest that it found, with the ceramic's lower half held and the film's outer layers rigid. There is no dipole correction. Each material's crystal and surface energy, and an insulator's band edges, were calculated once beforehand, and aren't among this design's timed runs.", "check_against_measurements": {"summary": "The work of adhesion was compared with published wetting, mostly read at second hand (Harding 1970, Ogino 1973, Li 1992, Gladkikh 2015, and others). Nearly all is of liquid drops, whose works were divided by 0.78, the median ratio of the liquids' measured tensions to the calculated surface energies. On 46 pairs, changes were 0.73 J/m² off, against 0.84 for predicting none, but changes of substrate alone were no better than predicting none, and Fe, Co and Ni on silica came out about 1 J/m² too low. So the least change is supported only for a change of metal. A single contact angle, fitted to all pairs, does better, at 0.60. Pairs that reacted in the laboratory were left out, though some are allowed here, such as Ti on MgO. The angle was not scored, and the height and the barrier are unchecked. Three pairs that were found later, on Y₂O₃ and BaTiO₃, were missed by 0.4 to 0.6 J/m², and leave those figures nearly as they are. Only 16 of the listed crystals were compared, so the rest are unchecked, as are films of Sb, Bi and compounds.", "properties": {"work of adhesion": {"bar": "missed, with an error in a change of 0.73 J/m² where at most 0.45 was allowed, and 73% of signs right where 80% were needed", "least_change_taken_as_resolved": "0.8 J/m²"}}, "failed": {"a work of adhesion's change between two substrates": "an error in a change of 0.68 J/m², against a bar of 0.45 and 0.60 for predicting no change"}}, "known_limit": "The work to part is the strained film's, while the metal's surface energy is the unstrained one. The contact angle, the cap on the work of adhesion and any interface energy therefore mix the two, and may be biased where the strain changes the film's area by over 5%, as it does in this cell. The size of that bias wasn't calculated.", "warnings": ["There is no spin–orbit coupling, which weakens the bonds of metallic bismuth, and lowers the conduction edge of a compound of lead or bismuth."], "work_of_adhesion_J_per_m2": 0.27, "work_to_part_J_per_m2": 0.27, "work_to_part_before_sides_relax_J_per_m2": 0.28, "work_to_part_by_PET_MAD_J_per_m2": 0.11, "given_back_as_sides_relax_J_per_m2": {"film": 0.0, "ceramic": 0.0}, "contact_angle_degrees": 97, "metal_surface_energy_J_per_m2": 0.31, "ceramic_surface_energy_mean_of_both_faces_J_per_m2": 0.38, "first_layer_above_highest_ceramic_atom_angstrom": 2.98, "first_layer_to_nearest_ceramic_atom": {"Bi–Cl": {"least_angstrom": 3.64, "mean_angstrom": 3.79, "film_atoms": 7, "film_atoms_near_the_least": 6, "near_means_within_angstrom": 0.35}, "Bi–La": {"least_angstrom": 4.33, "mean_angstrom": 4.51, "film_atoms": 7, "film_atoms_near_the_least": 5, "near_means_within_angstrom": 0.35}, "Bi–O": {"least_angstrom": 5.63, "mean_angstrom": 5.72, "film_atoms": 7, "film_atoms_near_the_least": 7, "near_means_within_angstrom": 0.35}}, "in_the_top_angstrom_of_a_cell_of_the_bare_face": "1 Cl", "area_angstrom2": 134.6, "film_principal_strains": [0.0477, 0.0369], "angle_as_laid_between_film_shortest_in_plane_bond_and_face_shortest_repeat_degrees": 0.0, "k_mesh": [3, 2, 1], "electron_barrier_with_HSE06_edges_eV": 2.09, "ceramic_HSE06_gap_on_its_mesh_eV": 5.64, "barrier_range_over_the_middle_atoms_eV": 0.07, "barrier_definition": "The bulk's HSE06 conduction edge, lined up on the electrostatic potential at the slab's middle atoms, less the slab's r²SCAN+rVV10 Fermi level. The range is the span of those atoms' line-ups. That span is between single sites of a thin, relaxed slab, and isn't the mean's error. In 173 test designs the innermost atoms alone moved the mean by at most about 0.25 eV.", "bulk_HSE06_and_r2SCAN_edges_seconds_on_16_CPUs": 13, "crystals": ["LaOCl is indexed in P4/nmm, with a = 4.102 Å, c = 6.897 Å, as DFT relaxed it. It started from the Crystallography Open Database's entry 2101549, which PET-MAD relaxed first.", "Bi is indexed in R-3m, with a = 4.521 Å, c = 12.034 Å, as DFT relaxed it. It started from the Crystallography Open Database's entry 9009658, which PET-MAD relaxed first."], "structure_relaxed_by_PET_MAD": {"cell_angstrom": [[-8.203, 0.0, 0.0], [-4.102, -16.406, 0.0], [0.0, 0.0, 35.738]], "elements": ["Cl", "Cl", "Cl", "Cl", "Cl", "Cl", "Cl", "Cl", "La", "La", "La", "La", "La", "La", "La", "La", "O", "O", "O", "O", "O", "O", "O", "O", "O", "O", "O", "O", "O", "O", "O", "O", "La", "La", "La", "La", "La", "La", "La", "La", "Cl", "Cl", "Cl", "Cl", "Cl", "Cl", "Cl", "Cl", "Cl", "Cl", "Cl", "Cl", "Cl", "Cl", "Cl", "Cl", "La", "La", "La", "La", "La", "La", "La", "La", "O", "O", "O", "O", "O", "O", "O", "O", "O", "O", "O", "O", "O", "O", "O", "O", "La", "La", "La", "La", "La", "La", "La", "La", "Cl", "Cl", "Cl", "Cl", "Cl", "Cl", "Cl", "Cl", "Bi", "Bi", "Bi", "Bi", "Bi", "Bi", "Bi", "Bi", "Bi", "Bi", "Bi", "Bi", "Bi", "Bi", "Bi", "Bi", "Bi", "Bi", "Bi", "Bi", "Bi", "Bi", "Bi", "Bi", "Bi", "Bi", "Bi", "Bi", "Bi", "Bi", "Bi", "Bi", "Bi", "Bi", "Bi", "Bi", "Bi", "Bi", "Bi", "Bi", "Bi", "Bi"], "positions_angstrom": [[-6.153, -12.306, 5.5], [-6.153, -8.204, 5.5], [-6.153, -4.103, 5.5], [-10.255, -12.306, 5.5], [-2.052, -8.204, 5.5], [-2.052, -4.103, 5.5], [-2.052, -0.001, 5.5], [-6.153, -0.001, 5.5], [-8.204, -10.255, 6.896], [-8.204, -6.153, 6.896], [-8.204, -2.052, 6.896], [-4.103, -10.255, 6.896], [-4.103, -6.153, 6.896], [-4.103, -2.052, 6.896], [-8.204, -14.356, 6.896], [-4.103, -14.356, 6.896], [-8.205, -12.306, 8.108], [-8.205, -8.204, 8.108], [-8.205, -4.103, 8.108], [-4.103, -12.306, 8.108], [-4.103, -8.204, 8.108], [-4.103, -4.103, 8.108], [-4.103, -0.001, 8.108], [-0.002, -0.001, 8.108], [-6.154, -10.255, 8.108], [-6.154, -6.153, 8.108], [-6.154, -2.052, 8.108], [-10.256, -10.255, 8.108], [-2.052, -6.153, 8.108], [-2.052, -2.052, 8.108], [-6.154, -14.356, 8.108], [-10.256, -14.356, 8.108], [-6.154, -12.306, 9.319], [-6.154, -8.204, 9.319], [-6.154, -4.103, 9.319], [-10.255, -12.306, 9.319], [-2.052, -8.204, 9.319], [-2.052, -4.103, 9.319], [-2.052, -0.001, 9.319], [-6.154, -0.001, 9.319], [-8.203, -10.254, 10.651], [-8.203, -6.152, 10.651], [-8.203, -2.051, 10.651], [-4.102, -10.254, 10.651], [-4.102, -6.152, 10.651], [-4.102, -2.051, 10.651], [-8.203, -14.355, 10.651], [-4.102, -14.355, 10.651], [-6.146, -12.304, 12.502], [-6.146, -8.201, 12.506], [-6.146, -4.102, 12.506], [-10.248, -12.304, 12.498], [-2.045, -8.199, 12.502], [-2.045, -4.102, 12.507], [-2.045, -0.002, 12.506], [-6.146, -0.004, 12.5], [-8.198, -10.254, 13.847], [-8.195, -6.151, 13.857], [-8.19, -2.055, 13.856], [-4.085, -10.255, 13.85], [-4.089, -6.152, 13.858], [-4.094, -2.056, 13.855], [-8.198, -14.358, 13.847], [-4.085, -14.357, 13.847], [-8.189, -12.305, 15.068], [-8.19, -8.203, 15.074], [-8.189, -4.102, 15.084], [-4.087, -12.305, 15.067], [-4.087, -8.204, 15.074], [-4.088, -4.102, 15.084], [-4.088, -0.002, 15.072], [0.015, -0.001, 15.07], [-6.139, -10.256, 15.069], [-6.139, -6.154, 15.076], [-6.137, -2.056, 15.074], [-10.238, -10.254, 15.067], [-2.036, -6.151, 15.077], [-2.038, -2.053, 15.076], [-6.139, -14.356, 15.068], [-10.238, -14.358, 15.064], [-6.139, -12.304, 16.266], [-6.139, -8.21, 16.273], [-6.139, -4.108, 16.294], [-10.24, -12.305, 16.285], [-2.037, -8.201, 16.291], [-2.038, -4.095, 16.292], [-2.038, 0.006, 16.269], [-6.139, -0.001, 16.289], [-8.205, -10.263, 17.689], [-8.19, -6.159, 17.694], [-8.178, -2.041, 17.684], [-4.065, -10.263, 17.679], [-4.083, -6.166, 17.688], [-4.094, -2.05, 17.696], [-8.208, -14.353, 17.689], [-4.061, -14.354, 17.675], [-14.27, -5.139, 20.636], [-10.158, -2.895, 20.65], [-14.28, -0.473, 20.631], [-14.256, -9.859, 20.655], [-18.377, -7.574, 20.626], [-14.254, -14.578, 20.668], [-18.384, -12.228, 20.632], [-15.65, -7.507, 22.126], [-11.545, -5.218, 22.145], [-15.64, -2.822, 22.156], [-15.657, -12.214, 22.136], [-11.537, -9.888, 22.159], [-11.552, -0.525, 22.132], [-19.734, -14.557, 22.169], [-17.015, -5.208, 24.614], [-12.914, -2.864, 24.614], [-8.812, -0.521, 24.614], [-17.015, -9.896, 24.614], [-12.914, -7.552, 24.614], [-17.015, -14.583, 24.614], [-12.914, -12.239, 24.614], [-14.281, -5.208, 26.227], [-10.179, -2.864, 26.227], [-14.281, -0.521, 26.227], [-14.281, -9.896, 26.227], [-18.382, -7.552, 26.227], [-14.281, -14.583, 26.227], [-18.382, -12.239, 26.227], [-15.648, -7.552, 28.625], [-11.546, -5.208, 28.625], [-15.648, -2.864, 28.625], [-15.648, -12.239, 28.625], [-11.546, -9.896, 28.625], [-11.546, -0.521, 28.625], [-19.749, -14.583, 28.625], [-17.015, -5.208, 30.238], [-12.914, -2.864, 30.238], [-8.812, -0.521, 30.238], [-17.015, -9.896, 30.238], [-12.914, -7.552, 30.238], [-17.015, -14.583, 30.238], [-12.914, -12.239, 30.238]]}, "structure_relaxed_by_DFT": {"cell_angstrom": [[-8.203, 0.0, 0.0], [-4.102, -16.406, 0.0], [0.0, 0.0, 35.738]], "elements": ["Cl", "Cl", "Cl", "Cl", "Cl", "Cl", "Cl", "Cl", "La", "La", "La", "La", "La", "La", "La", "La", "O", "O", "O", "O", "O", "O", "O", "O", "O", "O", "O", "O", "O", "O", "O", "O", "La", "La", "La", "La", "La", "La", "La", "La", "Cl", "Cl", "Cl", "Cl", "Cl", "Cl", "Cl", "Cl", "Cl", "Cl", "Cl", "Cl", "Cl", "Cl", "Cl", "Cl", "La", "La", "La", "La", "La", "La", "La", "La", "O", "O", "O", "O", "O", "O", "O", "O", "O", "O", "O", "O", "O", "O", "O", "O", "La", "La", "La", "La", "La", "La", "La", "La", "Cl", "Cl", "Cl", "Cl", "Cl", "Cl", "Cl", "Cl", "Bi", "Bi", "Bi", "Bi", "Bi", "Bi", "Bi", "Bi", "Bi", "Bi", "Bi", "Bi", "Bi", "Bi", "Bi", "Bi", "Bi", "Bi", "Bi", "Bi", "Bi", "Bi", "Bi", "Bi", "Bi", "Bi", "Bi", "Bi", "Bi", "Bi", "Bi", "Bi", "Bi", "Bi", "Bi", "Bi", "Bi", "Bi", "Bi", "Bi", "Bi", "Bi"], "positions_angstrom": [[-6.153, -12.306, 5.5], [-6.153, -8.204, 5.5], [-6.153, -4.103, 5.5], [-10.255, -12.306, 5.5], [-2.052, -8.204, 5.5], [-2.052, -4.103, 5.5], [-2.052, -0.001, 5.5], [-6.153, -0.001, 5.5], [-8.204, -10.255, 6.896], [-8.204, -6.153, 6.896], [-8.204, -2.052, 6.896], [-4.103, -10.255, 6.896], [-4.103, -6.153, 6.896], [-4.103, -2.052, 6.896], [-8.204, -14.356, 6.896], [-4.103, -14.356, 6.896], [-8.205, -12.306, 8.108], [-8.205, -8.204, 8.108], [-8.205, -4.103, 8.108], [-4.103, -12.306, 8.108], [-4.103, -8.204, 8.108], [-4.103, -4.103, 8.108], [-4.103, -0.001, 8.108], [-0.002, -0.001, 8.108], [-6.154, -10.255, 8.108], [-6.154, -6.153, 8.108], [-6.154, -2.052, 8.108], [-10.256, -10.255, 8.108], [-2.052, -6.153, 8.108], [-2.052, -2.052, 8.108], [-6.154, -14.356, 8.108], [-10.256, -14.356, 8.108], [-6.154, -12.306, 9.319], [-6.154, -8.204, 9.319], [-6.154, -4.103, 9.319], [-10.255, -12.306, 9.319], [-2.052, -8.204, 9.319], [-2.052, -4.103, 9.319], [-2.052, -0.001, 9.319], [-6.154, -0.001, 9.319], [-8.203, -10.254, 10.651], [-8.203, -6.152, 10.651], [-8.203, -2.051, 10.651], [-4.102, -10.254, 10.651], [-4.102, -6.152, 10.651], [-4.102, -2.051, 10.651], [-8.203, -14.355, 10.651], [-4.102, -14.355, 10.651], [-6.148, -12.305, 12.487], [-6.148, -8.204, 12.488], [-6.147, -4.103, 12.487], [-10.247, -12.305, 12.485], [-2.045, -8.202, 12.486], [-2.046, -4.101, 12.488], [-2.046, -0.0, 12.487], [-6.146, -0.002, 12.486], [-8.196, -10.254, 13.833], [-8.195, -6.152, 13.835], [-8.192, -2.051, 13.834], [-4.09, -10.254, 13.833], [-4.092, -6.154, 13.835], [-4.094, -2.052, 13.834], [-8.196, -14.356, 13.833], [-4.089, -14.356, 13.832], [-8.19, -12.305, 15.047], [-8.192, -8.203, 15.049], [-8.194, -4.101, 15.048], [-4.095, -12.306, 15.041], [-4.094, -8.205, 15.045], [-4.092, -4.104, 15.048], [-4.09, -0.002, 15.048], [0.007, 0.0, 15.043], [-6.144, -10.254, 15.049], [-6.144, -6.154, 15.048], [-6.142, -2.053, 15.044], [-10.242, -10.253, 15.04], [-2.041, -6.152, 15.045], [-2.042, -2.051, 15.048], [-6.144, -14.356, 15.049], [-10.242, -14.357, 15.039], [-6.142, -12.305, 16.255], [-6.142, -8.204, 16.259], [-6.143, -4.102, 16.268], [-10.243, -12.305, 16.271], [-2.041, -8.204, 16.271], [-2.041, -4.102, 16.265], [-2.041, -0.0, 16.257], [-6.142, -0.0, 16.271], [-8.214, -10.25, 17.652], [-8.198, -6.138, 17.647], [-8.174, -2.032, 17.636], [-4.057, -10.267, 17.629], [-4.079, -6.173, 17.639], [-4.102, -2.066, 17.648], [-8.216, -14.359, 17.653], [-4.055, -14.348, 17.628], [-14.255, -5.154, 20.631], [-10.15, -2.904, 20.644], [-14.264, -0.482, 20.605], [-14.246, -9.866, 20.664], [-18.365, -7.586, 20.607], [-14.244, -14.593, 20.672], [-18.37, -12.238, 20.6], [-15.645, -7.513, 22.156], [-11.528, -5.239, 22.163], [-15.622, -2.825, 22.168], [-15.654, -12.228, 22.161], [-11.508, -9.906, 22.174], [-11.546, -0.542, 22.161], [-19.707, -14.566, 22.177], [-17.026, -5.201, 24.531], [-12.924, -2.857, 24.531], [-8.823, -0.513, 24.531], [-17.026, -9.888, 24.531], [-12.924, -7.544, 24.531], [-17.026, -14.576, 24.531], [-12.924, -12.232, 24.531], [-14.292, -5.201, 26.144], [-10.19, -2.857, 26.144], [-14.292, -0.513, 26.144], [-14.292, -9.888, 26.144], [-18.393, -7.544, 26.144], [-14.292, -14.576, 26.144], [-18.393, -12.232, 26.144], [-15.659, -7.544, 28.542], [-11.557, -5.201, 28.542], [-15.659, -2.857, 28.542], [-15.659, -12.232, 28.542], [-11.557, -9.888, 28.542], [-11.557, -0.513, 28.542], [-19.76, -14.576, 28.542], [-17.026, -5.201, 30.155], [-12.924, -2.857, 30.155], [-8.823, -0.513, 30.155], [-17.026, -9.888, 30.155], [-12.924, -7.544, 30.155], [-17.026, -14.576, 30.155], [-12.924, -12.232, 30.155]]}, "run_times": ["search of a film's placings with PET-MAD (138 atoms): 83 s on 16 vCPUs (Intel Xeon).", "r²SCAN+rVV10 relaxation of a slab, 5 runs (42 to 138 atoms): 40 to 252 s each on 16 vCPUs (AMD EPYC, Intel Xeon).", "r²SCAN+rVV10 levels of a slab (138 atoms): 114 s on 16 vCPUs (AMD EPYC)."]}